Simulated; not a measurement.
{"formula": "AgNiNpO6", "space_group": "P-31c", "property": "magnetic ordering temperature, exchange couplings and magnons", "method": {"name": "r²SCAN linear response, with a classical Monte Carlo", "program": "The DFT code and UppASD 6.0.2"}, "notes": ["The spins are turned slightly, with all the electrons free to relax, and the energy is mapped on E = −Σ J e·e over pairs of unit vectors, so a positive J favours parallel spins.", "The response leaves out the U with which the crystal was relaxed.", "The Curie–Weiss temperature is much rougher than an ordering temperature, and can have the wrong sign where couplings compete.", "A coupling's neighbours are the number of such pairs that an atom of its first site has, on average.", "The values leave out spin–orbit coupling.", "The remaining notes are on the crystal's structure and ground state.", "r²SCAN+U can choose the wrong magnetic order, or give one to a crystal that really has none."], "caution": "Some of these results are doubtful; see the notes after them.", "values": {"curie_temperature_K": 155, "mean_field_temperature_K": 222, "curie_weiss_temperature_K": -293, "model_keeps_the_order": true, "magnon_bandwidth_meV": 181, "mean_spins_with_what_they_induce_μB": {"Ag": 1.06, "Ni": 1.26}, "chief_couplings": [{"pair": "Ag–Ni", "distance_Å": 3.81, "neighbours": 6, "spins": "opposed", "J_meV": -10.7}, {"pair": "Ag–Ni", "distance_Å": 6.46, "neighbours": 6, "spins": "opposed", "J_meV": -0.6}, {"pair": "Ag–Ag", "distance_Å": 4.65, "neighbours": 2, "spins": "parallel", "J_meV": -9.3}, {"pair": "Ag–Ag", "distance_Å": 6.99, "neighbours": 12, "spins": "parallel", "J_meV": 2.2}, {"pair": "Ni–Ni", "distance_Å": 5.22, "neighbours": 6, "spins": "parallel", "J_meV": -2.5}, {"pair": "Ni–Ni", "distance_Å": 5.54, "neighbours": 6, "spins": "parallel", "J_meV": -0.8}, {"pair": "Ni–Ni", "distance_Å": 9.29, "neighbours": 2, "spins": "parallel", "J_meV": 0.9}]}, "structure": {"cell": {"a": 5.223, "c": 9.29}, "sites": [["Ag", "2b", 0, 0, 0], ["Ni", "2c", "1/3", "2/3", 0.25], ["Np", "2d", "2/3", "1/3", 0.25], ["O", "12i", -0.002, 0.3483, 0.6359]], "relaxed_in": "r²SCAN+U (U = 2.4 eV on Ni and 1 eV on Np)", "starting_structure": "a calculated one from the Alexandria database"}, "ground_state": {"method": "r²SCAN+U", "program": "dft", "energy_above_hull_meV_per_atom": 168, "magnetic_order": "ferrimagnetic"}, "notes_on_the_results": {"notes": ["An oxide or a halide without a gap is often a false metal, whose couplings can be far from the real crystal's.", "In this calculation it is a metal. Divalent silver is like divalent copper, for which KCuF₃ came out over four times too warm, and it has hardly been tested here.", "All of one atom's couplings add up to: Ag +67.3, Ni +45.5 meV. In such a sum each counts as positive where it favours this order. The model fades them out between 12 and 24 Å, and each sum is of the faded ones, though the chief couplings are given whole. In the model, parallel spins lie 66 meV per spin above this order, with the structure held.", "In the model this order is stable against every small turn, so no spiral, canting or other order lies lower.", "Pairs with the small moments of Ag carry 88% of the couplings. Such moments change their size as they turn, which the model leaves out, so the temperatures are rough. Couplings that oppose this order cancel 35% of those that favour it. The Monte Carlo's figure is sensitive to errors in that share. In a ferrimagnet the Curie–Weiss temperature describes only the susceptibility far above the transition, and says little about the transition itself.", "The magnons are from linear spin-wave theory without anisotropy, and the long waves' energy doesn't go as the square of their wavevector, so no stiffness is given for them. The higher magnons would be broadened by the electrons' spin flips.", "The response is on a k-mesh of 600 points, with a smearing of 0.1 eV.", "A metal's distant couplings converge slowly. In our test on 142 metals of up to 16 atoms, by the force theorem, a k-mesh 1.5 times as fine, with the couplings faded out by 36 Å, changed the mean-field temperature by a median 1%. It changed those stiffnesses and magnon speeds that we would give as values by a median 3%, and one in ten by over 14%, and it reversed the order's stability against small turns in 9 of the metals.", "The remaining notes are on the crystal's structure and ground state.", "The crystal comes out as a metal with its U, which suits insulators: a U favours moments, and an order of charges or orbitals that would open a gap can be missed.", "Spin–orbit coupling takes the ground state's density of states at the Fermi level from 0.25 to 0.31 per eV per atom."]}, "run_times": {"this_property": ["r²SCAN single point (18 atoms, 75 k-points, spin-polarised, light settings): 13 s on 4 vCPUs (AMD EPYC).", "r²SCAN single point with exchange couplings (18 atoms, 600 k-points, spin-polarised): 7.6 min on 16 vCPUs (Intel Xeon).", "UppASD, classical Heisenberg Monte Carlo temperature scan with the model's ground state and spin waves (4 spins and 2,084 couplings per cell, supercells of some thousands of spins): 6.6 min on 2 vCPUs (AMD EPYC).", "Together these used 2.3 vCPU-hours."]}}